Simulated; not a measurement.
{"property": "core-level binding energies and their shifts (XPS)", "surface": "bare Au(111)", "species": "What this step leaves on the surface.", "step": "Dissociative adsorption, on bare Au(111): H₂ dissociates at a bond to H", "equation": "H₂ → H* + H*", "notation": "A star marks what is bound to the surface.", "molecules": ["H₂, hydrogen"], "structure_from": "r²SCAN+rVV10 in our DFT code relaxed it, after a search with a learned potential. In that functional the step's energy is +0.15 eV, where a negative one is downhill. That doesn't show that the step occurs, and the product may have lower forms.", "series": ["Core levels after a step on several surfaces: H₂ dissociates at a bond to H, changing the surface", "Core levels after a step on bare Au(111): HY dissociates at a bond to H, changing the molecule HY"], "slab": "The slab was cut from the bulk crystal, with 4 atomic layers. The lowest 2 are held at the bulk's places. Here its cell has 64 Au and 2 H in all, on 1.16 nm², which makes 0.86 of the added species per nm². The slab lacks the real face's herringbone reconstruction.", "definition": "A binding energy is the energy that takes one electron out of that atom's core shell, with the other electrons relaxed and the nuclei held, as in the main line of an X-ray photoelectron spectrum (XPS). It counts from the Fermi level. For a shift from a gas, the clean face's work function is added. A shift is this line less the other, so that a positive one is a higher binding energy. Its initial-state part is the change in the depth of the shell's Kohn–Sham level without a hole, and its final-state part is the rest, which is negative where the hole is better screened. Satellites, multiplets and vibrations are left out.", "method": "Plane-wave PAW DFT in VASP 6.6.1, in r²SCAN, RPBE and PBEsol, all on that one structure, with a cutoff of 450 eV, real-space projectors, Gaussian smearing of 0.15 eV, a shifted 4×4 mesh, and the Coulomb kernel cut off across the vacuum. The PAW files are Au and H. Each energy is the difference of two self-consistent total energies, with and without the hole (ΔSCF). The hole is spherical and has no spin, and the rest of the core is frozen. The runs have no spin. The electron goes to the Fermi level. Our own classical correction, for a charge and its mirror image with the calculated dipole, takes out the repulsion of the hole's periodic images. Charges are Bader's, from critic2, and count the hole's own. They're only a rough guide to a shift, since a hole makes its atom's basin swell, and the border between two atoms of one element moves easily. So a species' gain of Bader electrons overstates what the hole draws from the slab, most of all where its atom is bonded to the surface. A bond here is a distance within about 0.4 Å of the sum of two covalent radii.", "scale": "The calculation gives only differences, so each functional is made to match one measured line of each element, which no shift depends on: Au 4f7/2 at 84 eV from the Fermi level in gold (as given by the X-Ray Data Booklet).", "known_errors": "Our lab check was on faces of metals, clean and with atoms or small molecules. r²SCAN missed 19 measured shifts of the substrate's own top atoms by 0.07 eV on average, or 20% of their mean size (RPBE by 0.06 eV and PBEsol by 0.06 eV), and by 0.1 at most, and had the right sign in 15 of the 15 of 0.2 eV or more. It missed 34 binding energies by 0.20 eV on average, or 0.05% (RPBE by 0.26 eV and PBEsol by 0.27 eV), and by 0.7 at most. In a change of those from one species or surface to another it missed by 0.29 eV, or 23% of the changes' mean size. That met our own marks. On the molecules by which we chose the PAW files, r²SCAN's shifts differed on average from those of all-electron PySCF, whose whole core relaxes, by 0.02 eV for Au (3%; 3 molecules; 0.05 eV in the final-state part alone). In tests on Al, Cu or Ru, a line moved by 0.02 eV on average and 0.07 at most with the holes twice as far apart, at the same coverage (6 holes, in PBEsol); by 0.01 eV on average and 0.02 at most with a finer k-mesh (6 holes, in PBEsol); by 0.04 eV on average and 0.14 at most with a cutoff of 600 eV and exact projectors (6 holes, in r²SCAN). At the top of a tall species the holes' distance moved one by 0.11 eV. No thicker slab of a metal was tested. No shift of a surface species from a free molecule was checked against measurements, and such a one also has the error of the face's vacuum level. The lines are for this coverage, and include the field of the species in the other cells. In three PBEsol tests outside metals, a quarter of the coverage moved a line by 0.14 to 0.37 eV, or 14 to 27% of the species' change to the vacuum level. A line also depends on its structure: bonds 0.02 Å shorter moved one molecule's Hf 4f by 0.22 eV.", "substrate": {"about": "Its own lines are of a hole in a supercell of 64 atoms of the bulk crystal, at the slab's calculated lattice. The scales' crystals have lattices of their own, so even a pure metal's line can differ a little from the one that sets its scale.", "binding_energy_eV": {"Au 4f7/2": {"r²SCAN": 83.94, "RPBE": 83.94, "PBEsol": 83.94}}, "clean_face's_work_function_eV": {"r²SCAN": 5.2, "RPBE": 4.98, "PBEsol": 5.29}, "work_function_with_the_species_in_r²SCAN_eV": 5.19}, "lines": [{"line": "Au 4f7/2", "atom": "Au1", "which_is": "surface Au bonded to 2 H and 9 Au", "atoms_like_it_with_itself": 1, "bond_lengths_ang": {"H": [1.88, 1.89], "Au": "2.85 to 3.09"}, "height_over_the_clean_face's_outermost_heavy_atom_ang": 0.2, "binding_energy_eV": {"r²SCAN": 83.98, "RPBE": 84.0, "PBEsol": 84.01}, "shifts": [{"from": "the substrate's own line", "eV": {"r²SCAN": 0.04, "RPBE": 0.06, "PBEsol": 0.07}, "initial-state_part_in_r²SCAN_eV": 0.07, "final-state_part_in_r²SCAN_eV": -0.03}], "in_r²SCAN": {"bader_charge_without_and_with_the_hole_e": [0.05, 0.36], "correction_for_the_hole's_images_already_included_eV": 0.0}}, {"line": "Au 4f7/2", "atom": "Au2", "which_is": "surface Au bonded to H and 9 Au", "atoms_like_it_with_itself": 4, "bond_lengths_ang": {"H": [1.89], "Au": "2.84 to 3.06"}, "height_over_the_clean_face's_outermost_heavy_atom_ang": 0.1, "binding_energy_eV": {"r²SCAN": 83.73, "RPBE": 83.75, "PBEsol": 83.76}, "shifts": [{"from": "the substrate's own line", "eV": {"r²SCAN": -0.21, "RPBE": -0.19, "PBEsol": -0.18}, "initial-state_part_in_r²SCAN_eV": -0.2, "final-state_part_in_r²SCAN_eV": -0.01}], "in_r²SCAN": {"bader_charge_without_and_with_the_hole_e": [0.0, 0.32], "range_of_the_like_atoms'_initial-state_shifts_from_this_one_eV": [-0.01, 0.08], "correction_for_the_hole's_images_already_included_eV": 0.0}}], "agreement_of_the_functionals": {"shifts_whose_sign_they_agree_on": 1, "shifts_whose_sign_they_disagree_on": 0, "other_shifts_within_0.1_eV_of_zero_in_one_or_more": 1, "their_mean_span": "0.03 eV, or 23% of the shifts' mean size"}, "clean_face's_top_atoms'_binding_energies_in_r²SCAN_eV": ["Au bonded to 9 Au, 0.0 Å deep: 83.49", "Au bonded to 12 Au, 2.4 Å deep: 83.83"], "structure": {"about": "In Å, with z along the outward normal. The atoms with lines are numbered, and the rest of the species and the slab's nearest atoms follow.", "cell_ang": [[11.597, 0.0, 0.0], [-5.799, 10.044, 0.0], [0.0, 0.0, 18.0]], "atoms": ["Au1 0.00 0.00 0.00", "Au2 3.06 0.07 -0.11", "H 1.57 -0.82 0.64", "H 0.06 1.78 0.64", "Au 5.90 0.05 -0.16", "Au -1.39 -2.48 -0.17", "Au -2.85 0.04 -0.17", "Au 4.45 2.57 -0.16", "Au 4.42 0.88 -2.54", "Au 4.45 -2.47 -0.17", "Au 1.59 2.61 -0.12", "Au 2.98 -1.62 -2.55", "Au 1.54 -2.54 -0.09", "Au 1.53 0.88 -2.53", "Au -1.44 2.60 -0.08", "Au 0.09 -1.60 -2.53", "Au -1.34 0.88 -2.52"]}, "run_times": ["the ground state of a slab in VASP, in PBEsol and then RPBE and then r²SCAN (66 atoms): 1,251 s on 16 vCPUs (Intel Xeon).", "a core hole of a slab in VASP, in PBEsol and then RPBE and then r²SCAN, 2 runs (66 atoms): 1,124 to 1,186 s each on 16 vCPUs (Intel Xeon)."]}